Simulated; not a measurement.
{"formula": "ZnGaON", "space_group": "Pmc2_1", "property": "piezoelectric response", "method": {"name": "r²SCAN, from the Berry phases and stresses of strained cells, the Born charges and the vibrations at Γ, at 0 K", "program": "dft", "known_error": "In our tests of r²SCAN on three crystals like wurtzite, d₃₃ was 2 to 20% from the measured one, and a soft crystal's coefficients, or those whose electrons' and atoms' parts largely cancel, can be much further off."}, "notes": ["The coefficients are the independent ones of one domain, in Voigt's notation, with x along a and y in the plane of a and b. e is for a held strain, and d for a free crystal. Both change sign in the inverted crystal.", "The remaining notes are on the crystal's structure and ground state.", "The gap of an oxide of Zn, Cd, In or tetravalent Sn in r²SCAN is often half the real one."], "values": {"largest_longitudinal_e_C_per_m2": 0.64, "largest_longitudinal_d_pC_per_N": 3.9, "largest_shear_d_pC_per_N": 6.4, "size_of_hydrostatic_d_pC_per_N": 1.2, "largest_longitudinal_g_mV_m_per_N": 36.8, "largest_thickness_coupling_k2_percent": 1.4, "largest_shear_thickness_coupling_k2_percent": 3.8, "largest_clamped_film_e31f_C_per_m2": 0.86, "largest_harvesting_figure_GPa": 7.3, "e_C_per_m2": {"e15": 0.35, "e24": 0.28, "e31": 0.64, "e32": 0.6, "e33": -0.64}, "d_pC_per_N": {"d15": 5.9, "d24": 5.9, "d31": 2.7, "d32": 2.4, "d33": -3.9}, "elastic_constants_GPa": {"C11": 267, "C12": 127, "C13": 101, "C22": 254, "C23": 89.7, "C33": 291, "C44": 47.8, "C55": 60.2, "C66": 67.1}}, "structure": {"cell": {"a": 3.227, "b": 5.541, "c": 5.229}, "sites": [["Zn", "2a", 0, 0.175, 0], ["Ga", "2b", 0.5, 0.3482, 0.4839], ["O", "2a", 0, 0.1805, 0.6009], ["N", "2b", 0.5, 0.3368, 0.1234]], "relaxed_in": "r²SCAN", "starting_structure": "a calculated one from the Materials Project"}, "ground_state": {"method": "r²SCAN", "program": "dft", "energy_above_hull_meV_per_atom": 76, "magnetic_order": "none"}, "notes_on_the_results": {"notes": ["The longitudinal e is largest in size along c, at −0.64 C/m². Of that, +0.72 comes from the electrons with the atoms held, and −1.36 from the atoms' shifts.", "A plate's most nearly longitudinal thickness vibration has a coupling k² of up to 1.4%, with the plate's normal along c. Along it, the static permittivity with the cell held is 11.2, and the stiffness against stretching is 291 GPa. A shear thickness vibration's k² is up to 3.8%, with the normal along (x, y, z) = (0.53, 0.00, 0.85). Its motion is along (x, y, z) = (0.90, 0.00, −0.44), with an e of 0.56 C/m² in size and a stiffness at zero field of 81.7 GPa. The static permittivity along that normal is 11.0.", "In a film that its substrate holds in the plane, the transverse coefficient e₃₁,f, which is the charge on its faces for a stretch in the plane, is up to 0.86 C/m² in size, with the film's normal along c. With that normal, e₃₁,f is +0.86 C/m² for a stretch along (x, y, z) = (1.00, 0.00, 0.00), against +0.80 for one across that. Of the +0.86, −0.68 comes from the electrons with the atoms held, and +1.54 from the atoms' shifts. The harvesting figure e₃₁,f²/ε is up to 7.3 GPa, with the normal along c, where the film's relative permittivity is 11.4.", "In size, the largest longitudinal d is 3.9 pC/N, along c. The largest voltage coefficient g of a plate with electrodes on its faces, which is d over the free crystal's permittivity, both along its normal, is 36.8 mV m/N, along c. The largest shear coefficient of any cut is 6.4 pC/N in size, with the field along (x, y, z) = (0.50, 0.00, 0.86), and the shear in a plane that contains the field. The hydrostatic coefficient, which is the polarisation that an equal pressure on all sides gives, is 1.2 pC/N in size. For a field along the polar axis, in whichever sense gives the larger result, the least of the three principal strain coefficients is −2.7 pC/N.", "The remaining notes are on the crystal's structure and ground state.", "The crystal lies 76 meV per atom above another structure of this formula, one from our own calculations in space group P3m1."]}, "run_times": {"this_property": ["r²SCAN DFPT Γ-point phonons, permittivity and Born charges with their ground state (8 atoms, 224 k-points, further k-points of its own for the field's response): 95 s on 4 vCPUs (Intel Xeon 6975P-C).", "r²SCAN single point with Berry-phase polarisation, 7 runs (8 atoms, 1,008 k-points): 21 to 42 s each on 4 vCPUs, summing to 3.7 min.", "Together these used 21 vCPU-minutes."]}}